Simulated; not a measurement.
{"formula": "MgZnSnSe4", "space_group": "I-4", "property": "lattice thermal conductivity", "of": {"temperature_K": 300}, "method": {"name": "the phonons' Boltzmann equation with three-phonon, four-phonon and isotope scattering, and wave-like tunnelling between branches, on forces from r²SCAN+rVV10", "program": "The DFT code, phono3py 4.13 and FourPhonon 1.3, with our own scripts for the force constants", "known_error": "In our test of r²SCAN near 300 K on 44 crystals that are bonded in three dimensions, it lay typically 13% above single crystals' measured values and 50% above polycrystals', and one in ten was off by a factor of 2."}, "notes": ["Mg and Zn are ordered here on sites with like surroundings, over which a real sample may mix them at random. The conductivity is the ordered model's. Scattering by disorder is left out, so the disordered alloy's may be several times lower, above all where it mixes unlike masses.", "The conductivity is a mean over directions, for the perfect lattice as it is at 0 K, whether or not that survives to this temperature.", "The force constants were fitted to the forces in 206 randomly displaced supercells, with Born charges found by perturbation theory with r²SCAN.", "The strongest bonds set the cubic forces' share, which says little of a loosely held atom.", "The carriers' medians are weighted by the heat that each mode carries, and that of the free path needn't be the product of the other two. These medians follow whichever modes still carry the heat, so more scattering can raise them.", "Branches are counted from the lowest at each wavevector.", "The phonons' mesh has 1,694 wavevectors, and a listed mode's share of the heat is that of all its equivalent wavevectors together. The modes nearest Γ also stand for the longer waves that the mesh misses, so their shares, and those of the lowest frequencies, depend on the mesh.", "Tunnelling between branches is in the conductivity, and is left out of the shares of the heat and of the medians.", "The grains' walls are taken to scatter every phonon. The values by axis within one grain include tunnelling.", "Wavevectors q are in the reciprocal axes of the conventional cell.", "The values leave out spin–orbit coupling.", "The remaining notes are on the crystal's structure and ground state.", "The gap in r²SCAN+rVV10 is typically 20 to 30% too narrow, by our tests.", "With spin–orbit coupling a gap in r²SCAN+rVV10 is usually too narrow, so it needn't be nearer the real one than the gap without."], "structure": {"cell": {"a": 5.737, "c": 11.21}, "sites": [["Mg", "2a", 0, 0, 0], ["Zn", "2c", 0, 0.5, 0.25], ["Sn", "2b", 0, 0, 0.5], ["Se", "8g", 0.2352, 0.259, 0.6395]], "relaxed_in": "r²SCAN+rVV10", "starting_structure": "a calculated one from the Alexandria database"}, "values": {"conductivity_W_per_m_K": 4.9, "conductivity_by_axis_W_per_m_K": {"a": 4.7, "b": 4.7, "c": 5.4}, "isotopically_pure_conductivity_W_per_m_K": 5.1, "conductivity_in_100_nm_grains_W_per_m_K": 2.7, "conductivity_by_axis_within_one_100_nm_grain_W_per_m_K": {"a": 2.7, "b": 2.7, "c": 2.9}, "frequency_below_which_heat_is_carried_in_100_nm_grains_cm-1": {"50%": 43, "90%": 85}, "percent_of_heat_by_the_lowest_three_branches_in_100_nm_grains": 78, "lattice_thermal_diffusivity_mm2_per_s": 3.3, "isochoric_heat_capacity_MJ_per_m3_K": 1.48, "heat_carriers": {"median_free_path_nm": 71, "median_speed_km_per_s": 1.9, "median_lifetime_ps": 34, "percent_of_heat_capacity_that_carries_half_the_heat": 1.2}, "frequency_below_which_heat_is_carried_cm-1": {"50%": 36, "90%": 70}, "percent_of_heat_by_frequency_cm-1": {"0 to 20": 23, "20 to 30": 18, "30 to 40": 20, "40 to 50": 17, "50 to 60": 8, "60 to 70": 3, "70 to 80": 3, "80 to 90": 2, "over 90": 5}, "percent_of_heat_by_branch": {"1": 33, "2": 29, "3": 25, "4": 3, "5": 2, "6": 2, "7 to 21": 6}, "modes_that_carry_the_most_heat": [{"branch": 3, "at": "q = (1/11, 0, 0)", "equivalent_wavevectors": 4, "frequency_cm-1": 17, "speed_km_per_s": 3.2, "lifetime_ps": 160, "percent_of_heat": 3.5}, {"branch": 3, "at": "q = (1/11, 0, 1/7)", "equivalent_wavevectors": 8, "frequency_cm-1": 25, "speed_km_per_s": 3.6, "lifetime_ps": 57, "percent_of_heat": 2.5}, {"branch": 2, "at": "q = (1/11, 0, 0)", "equivalent_wavevectors": 4, "frequency_cm-1": 13, "speed_km_per_s": 2.4, "lifetime_ps": 190, "percent_of_heat": 2.4}, {"branch": 1, "at": "q = (1/11, 0, 1/7)", "equivalent_wavevectors": 8, "frequency_cm-1": 11, "speed_km_per_s": 1.7, "lifetime_ps": 230, "percent_of_heat": 2.2}, {"branch": 3, "at": "q = (0, 0, 1/7)", "equivalent_wavevectors": 2, "frequency_cm-1": 14, "speed_km_per_s": 3.3, "lifetime_ps": 240, "percent_of_heat": 2.2}, {"branch": 1, "at": "q = (1/11, 0, 0)", "equivalent_wavevectors": 4, "frequency_cm-1": 12, "speed_km_per_s": 2.3, "lifetime_ps": 170, "percent_of_heat": 2.0}, {"branch": 2, "at": "q = (1/11, 0, 1/7)", "equivalent_wavevectors": 8, "frequency_cm-1": 17, "speed_km_per_s": 2.5, "lifetime_ps": 88, "percent_of_heat": 1.9}, {"branch": 2, "at": "q = (1/11, 1/11, 1/7)", "equivalent_wavevectors": 8, "frequency_cm-1": 17, "speed_km_per_s": 2.1, "lifetime_ps": 120, "percent_of_heat": 1.7}], "heat_capacity_weighted_anharmonic_linewidth_percent_of_frequency": 1.1, "cubic_forces_at_classical_thermal_displacements_percent_of_harmonic": 19, "four_phonon_percent_of_heat_carrying_phonons_scattering": 8, "tunnelling_percent_of_conductivity": 1}, "ground_state": {"method": "r²SCAN+rVV10", "program": "dft", "energy_above_hull_meV_per_atom": 43, "magnetic_order": "none"}, "notes_on_the_results": {"notes": ["The conductivity would be 10% higher without four-phonon scattering, and 1% lower in the relaxation-time approximation.", "Our own correction for the longest sound waves, which phono3py's mesh samples poorly, gives 10% of the conductivity.", "By the fitted force constants, the lowest optical mode at Γ is 70 cm⁻¹, moving the atoms mostly perpendicular to c, with 63% of its kinetic energy on Se, 16% on Zn and 16% on Sn; and the lowest mode of the waves that double the cell, at q = (1/2, 1/2, 0), is 42 cm⁻¹, with 55% of its kinetic energy on Se, 24% on Zn and 18% on Sn. A mode can be low because its atoms are heavy, so these shares needn't show which atom is held most loosely.", "A separate calculation of its harmonic spectrum, by frozen waves, found no imaginary mode at its own wavevectors."]}, "run_times": {"this_property": ["Drawing of randomly displaced supercells: 2 s on 4 vCPUs (AMD EPYC).", "r²SCAN+rVV10 single point, 154 runs: from 8 s (21 atoms, 18 k-points) to 18 s (35 atoms, 16 k-points) on 16 vCPUs, summing to 28 min.", "r²SCAN+rVV10 single point, 56 runs: from 15 s (21 atoms, 9 k-points) to 26 s (28 atoms, 2×2×2 k-mesh) on 4 vCPUs (AMD EPYC), summing to 18 min.", "r²SCAN DFPT permittivity and Born charges with their ground state (7 atoms, 75 k-points, 7×7×7 k-mesh for the density and further k-points of its own for the field's response): 43 s on 16 vCPUs (AMD EPYC).", "phono3py and FourPhonon, phonon Boltzmann transport with three-phonon scattering and randomly sampled four-phonon processes, after a fit of force constants to given forces (7 atoms, 1,694 three-phonon q-points): 4.4 min on 16 vCPUs (AMD EPYC).", "Together these used 10 vCPU-hours."]}}